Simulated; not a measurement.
{"material": "amorphous Zn₀.₉Hf₀.₁O₁.₁ on Ge", "family": "amorphous insulators on silicon, germanium and other cubic channels", "design": {"channel": "Ge", "host": "Zn", "guest": "Hf", "share": 0.1, "nitrogen": 0}, "what": "one periodic stack of amorphous Zn₀.₉Hf₀.₁O₁.₁ and Ge(001), with two interfaces", "formula": "Hf8Zn70Ge88O102", "method": "A stack is periodic, with two abrupt interfaces on Ge(001), and has no native oxide, interlayer, hydrogen or fixed charge. The insulator has just enough extra anions to take the electrons of the faces' cut bonds. The insulator was melted and quenched between the faces by the learned potential PET-MAD, with every mass set to 25 u, under restraints that keep the channel whole, its back bonds free of anions, the anions apart and the film unpolarised. Then r²SCAN relaxed it for up to about eight steps at one k-point, with the channel's inner planes held, and lined up the two sides by the potentials at their atoms. The insulator's edges are medians over 6 cells of the glass alone, which PET-MAD quenched and r²SCAN relaxed. They are from PBE0 with 1/ε∞ of exact exchange, in one snapshot of PET-MAD's zero-point and 300 K vibrations. The channel's edges are HSE06's at r²SCAN's lattice, with the valence edge raised as spin–orbit coupling raises r²SCAN's. The code is our DFT code, but for the channel's lattice and spin–orbit shift and the glass's ε∞, which are VASP's.", "check_against_measurements": {"summary": "This method failed its check, against internal photoemission from one group on 12 channels and photoemission from seven groups on silicon. Between channels, a change in the insulator's conduction edge over the channel's valence edge was 0.68 eV off (root mean square), where 0.5 was allowed and predicting no change gives 0.70. A change of insulator was 0.69 eV off for electrons, against 0.64, and 0.87 for holes, against 0.92. Without silica, both were about twice as far off as predicting no change. Against internal photoemission, the conduction edges of insulators other than silica lay 0.5 eV too low on silicon, on average, and 0.5 eV too high on germanium. Barriers for holes were 0.7 eV too high on average, and Al₂O₃'s and HfO₂'s on silicon 0.9 to 2.3 eV too high. Nine of the alloy channels weren't compared, SiGe among them. The channel's gap, which the barrier for electrons subtracts, is unchecked, as are the density, the permittivity and the bonds.", "properties": {}}, "caveats": ["The potential feels no long-range field, and it sets where the ions near the interface end up, and so the interface's dipole. Melting eight pairs again in r²SCAN moved their mean barriers by up to 0.7 eV, and the standard errors leave that out.", "A stack has a gap if r²SCAN gives it over 0.3 eV at its one k-point. The others are averaged in, and the mean is unsound if they are the majority.", "By our own rule, a cell is partly crystallised if its cations' strongest Bragg peak is over half a perfect crystal's. Glassy ones have 0.15 to 0.4 of it, and some lie between.", "The hybrid's gaps of these glasses can miss those of real films by about 2 eV either way. Silica's is 9.9 eV against a measured 8.9 (Afanas'ev and Stesmans, 2000)."], "this_stack": {"electron_barrier_ev": 0.52, "hole_barrier_ev": 2.241, "r2scan_gap_at_one_k_point_ev": 0.749}, "mean_of_all_stacks": {"electron_barrier_ev": 0.421, "hole_barrier_ev": 2.34, "percent_with_a_gap": 80.0}, "partly_crystallised": false, "strongest_bragg_peak_of_the_cations": 0.216, "mean_atom_of_the_channel_faces": {"bonds_to_insulator_anions": 2.0, "bonds_to_insulator_cations": 0.125, "bonds_along_the_face": 0.0, "share_with_under_four_bonds": 0.0}, "largest_force_left_ev_angstrom": 0.08, "quench_ps": 15.0, "structure_from_learned_potential": {"lattice_angstrom": [[11.361, 0.0, 0.0], [0.0, 11.361, 0.0], [0.0, 0.0, 34.773]], "sites_fractional": [["Ge", 0.0257, 0.0345, 0.411], ["Ge", 0.2429, 0.2415, 0.4133], ["Ge", 0.977, 0.4824, 0.4081], ["Ge", 0.2691, 0.7778, 0.4056], ["Ge", 0.4855, 0.9818, 0.4128], ["Ge", 0.7661, 0.2705, 0.4073], ["Ge", 0.5033, 0.5326, 0.416], ["Ge", 0.7329, 0.723, 0.4125], ["Ge", 0.129, 0.3774, 0.3703], ["Ge", 0.3777, 0.1265, 0.3712], ["Ge", 0.1224, 0.8854, 0.3688], ["Ge", 0.3797, 0.6335, 0.3675], ["Ge", 0.6139, 0.3832, 0.3726], ["Ge", 0.8794, 0.1305, 0.3682], ["Ge", 0.6295, 0.8729, 0.3719], ["Ge", 0.8687, 0.6236, 0.3679], ["Ge", 0.0051, 0.2537, 0.3273], ["Ge", 0.2523, 0.0042, 0.3278], ["Ge", 0.9988, 0.7515, 0.329], ["Ge", 0.2525, 0.5028, 0.3288], ["Ge", 0.5002, 0.2521, 0.3295], ["Ge", 0.7518, 0.0002, 0.3294], ["Ge", 0.5055, 0.7551, 0.3272], ["Ge", 0.7446, 0.4973, 0.3279], ["Ge", 0.125, 0.125, 0.2859], ["Ge", 0.375, 0.375, 0.2859], ["Ge", 0.125, 0.625, 0.2859], ["Ge", 0.375, 0.875, 0.2859], ["Ge", 0.625, 0.125, 0.2859], ["Ge", 0.875, 0.375, 0.2859], ["Ge", 0.625, 0.625, 0.2859], ["Ge", 0.875, 0.875, 0.2859], ["Ge", 0.0, 0.0, 0.245], ["Ge", 0.25, 0.25, 0.245], ["Ge", 0.0, 0.5, 0.245], ["Ge", 0.25, 0.75, 0.245], ["Ge", 0.5, 0.0, 0.245], ["Ge", 0.75, 0.25, 0.245], ["Ge", 0.5, 0.5, 0.245], ["Ge", 0.75, 0.75, 0.245], ["Ge", 0.125, 0.375, 0.2042], ["Ge", 0.375, 0.125, 0.2042], ["Ge", 0.125, 0.875, 0.2042], ["Ge", 0.375, 0.625, 0.2042], ["Ge", 0.625, 0.375, 0.2042], ["Ge", 0.875, 0.125, 0.2042], ["Ge", 0.625, 0.875, 0.2042], ["Ge", 0.875, 0.625, 0.2042], ["Ge", 0.0, 0.25, 0.1634], ["Ge", 0.25, 0.0, 0.1634], ["Ge", 0.0, 0.75, 0.1634], ["Ge", 0.25, 0.5, 0.1634], ["Ge", 0.5, 0.25, 0.1634], ["Ge", 0.75, 0.0, 0.1634], ["Ge", 0.5, 0.75, 0.1634], ["Ge", 0.75, 0.5, 0.1634], ["Ge", 0.125, 0.125, 0.1225], ["Ge", 0.375, 0.375, 0.1225], ["Ge", 0.125, 0.625, 0.1225], ["Ge", 0.375, 0.875, 0.1225], ["Ge", 0.625, 0.125, 0.1225], ["Ge", 0.875, 0.375, 0.1225], ["Ge", 0.625, 0.625, 0.1225], ["Ge", 0.875, 0.875, 0.1225], ["Ge", 0.0063, 0.9952, 0.083], ["Ge", 0.2521, 0.25, 0.0831], ["Ge", 0.0001, 0.5006, 0.0818], ["Ge", 0.2542, 0.7488, 0.0813], ["Ge", 0.4986, 0.0019, 0.0793], ["Ge", 0.7458, 0.254, 0.0803], ["Ge", 0.5117, 0.4917, 0.0798], ["Ge", 0.7495, 0.7522, 0.0807], ["Ge", 0.1376, 0.3844, 0.0439], ["Ge", 0.3723, 0.1325, 0.0395], ["Ge", 0.1305, 0.8716, 0.0402], ["Ge", 0.394, 0.6328, 0.0438], ["Ge", 0.6341, 0.3708, 0.0313], ["Ge", 0.8847, 0.1315, 0.0469], ["Ge", 0.631, 0.884, 0.0383], ["Ge", 0.8762, 0.622, 0.041], ["Ge", 0.0194, 0.2493, 0.0073], ["Ge", 0.2224, 0.0266, 0.0018], ["Ge", 0.9885, 0.7605, 0.0012], ["Ge", 0.2813, 0.4968, 0.0065], ["Ge", 0.4759, 0.2615, 0.9922], ["Ge", 0.7907, 0.9916, 0.0041], ["Ge", 0.5298, 0.7338, 0.9997], ["Ge", 0.7506, 0.5256, 0.9919], ["O", 0.5045, 0.2496, 0.8584], ["O", 0.4232, 0.4079, 0.5403], ["Hf", 0.0015, 0.2993, 0.6357], ["Zn", 0.445, 0.3984, 0.8528], ["Zn", 0.5138, 0.1855, 0.8056], ["Zn", 0.4458, 0.4895, 0.6826], ["O", 0.339, 0.6215, 0.677], ["O", 0.9707, 0.2877, 0.9605], ["Zn", 0.3231, 0.022, 0.5659], ["Zn", 0.1846, 0.8048, 0.6006], ["Zn", 0.0489, 0.8335, 0.7778], ["O", 0.3854, 0.3724, 0.6404], ["O", 0.7125, 0.0963, 0.884], ["Zn", 0.1088, 0.9565, 0.5019], ["O", 0.3848, 0.8068, 0.8285], ["O", 0.1656, 0.7607, 0.7441], ["O", 0.0842, 0.5124, 0.8985], ["Zn", 0.3732, 0.6456, 0.8001], ["Zn", 0.3124, 0.4239, 0.9295], ["Zn", 0.8073, 0.9745, 0.9089], ["Zn", 0.1192, 0.5481, 0.5573], ["Zn", 0.2617, 0.302, 0.6752], ["O", 0.5931, 0.5844, 0.6804], ["O", 0.9462, 0.196, 0.743], ["O", 0.0116, 0.7231, 0.9522], ["Hf", 0.726, 0.7249, 0.8491], ["Zn", 0.1182, 0.8389, 0.6919], ["O", 0.3413, 0.193, 0.5591], ["Zn", 0.2115, 0.7868, 0.844], ["O", 0.0318, 0.5207, 0.4536], ["O", 0.6353, 0.2992, 0.6762], ["O", 0.8717, 0.3758, 0.4245], ["O", 0.6353, 0.6303, 0.9828], ["O", 0.9608, 0.0544, 0.8952], ["Zn", 0.921, 0.134, 0.4872], ["Zn", 0.0257, 0.3273, 0.8227], ["Zn", 0.6816, 0.8726, 0.6765], ["Zn", 0.3459, 0.8743, 0.9294], ["Zn", 0.3066, 0.4227, 0.4959], ["O", 0.8812, 0.515, 0.6833], ["O", 0.1549, 0.3126, 0.5202], ["Zn", 0.5785, 0.9921, 0.5986], ["Zn", 0.5005, 0.8631, 0.7912], ["Zn", 0.5594, 0.5039, 0.548], ["O", 0.9439, 0.4443, 0.6099], ["O", 0.1974, 0.3629, 0.827], ["Zn", 0.0263, 0.3997, 0.4937], ["O", 0.8215, 0.1387, 0.8148], ["O", 0.9158, 0.2298, 0.5836], ["Zn", 0.8295, 0.5427, 0.7788], ["Zn", 0.4845, 0.2459, 0.538], ["O", 0.7909, 0.017, 0.5121], ["Zn", 0.341, 0.6531, 0.483], ["Hf", 0.3076, 0.3828, 0.7735], ["O", 0.1369, 0.2151, 0.6124], ["Zn", 0.3023, 0.3461, 0.583], ["Hf", 0.4053, 0.014, 0.6835], ["O", 0.0214, 0.7139, 0.6737], ["O", 0.9004, 0.9192, 0.5879], ["O", 0.1977, 0.4682, 0.5988], ["Zn", 0.3083, 0.1389, 0.9207], ["O", 0.2636, 0.7528, 0.8995], ["Zn", 0.0723, 0.3384, 0.9147], ["Zn", 0.7232, 0.4509, 0.6896], ["O", 0.9487, 0.6695, 0.7682], ["Zn", 0.7623, 0.8067, 0.5871], ["Zn", 0.7978, 0.8456, 0.7714], ["O", 0.4181, 0.4801, 0.8039], ["O", 0.8243, 0.5309, 0.9473], ["O", 0.2176, 0.7152, 0.4477], ["Zn", 0.0895, 0.6605, 0.4809], ["O", 0.2793, 0.1337, 0.6762], ["O", 0.7186, 0.46, 0.5313], ["Zn", 0.2532, 0.1806, 0.5014], ["O", 0.425, 0.7633, 0.5099], ["O", 0.6236, 0.6236, 0.4312], ["Zn", 0.403, 0.973, 0.8538], ["Zn", 0.245, 0.1919, 0.8318], ["O", 0.9433, 0.3272, 0.8754], ["O", 0.5115, 0.8573, 0.6871], ["O", 0.802, 0.0626, 0.9595], ["O", 0.6409, 0.8415, 0.623], ["O", 0.6325, 0.2077, 0.5249], ["Zn", 0.9076, 0.4846, 0.8926], ["O", 0.2364, 0.5516, 0.9622], ["O", 0.4713, 0.9403, 0.5607], ["O", 0.3047, 0.2816, 0.4583], ["O", 0.0953, 0.1163, 0.9893], ["O", 0.3971, 0.3703, 0.7216], ["O", 0.5694, 0.71, 0.8743], ["O", 0.4535, 0.7005, 0.7545], ["O", 0.6986, 0.5082, 0.7428], ["Zn", 0.9766, 0.794, 0.5576], ["Zn", 0.4106, 0.9197, 0.4947], ["O", 0.9718, 0.9978, 0.4576], ["Zn", 0.6283, 0.6555, 0.6296], ["Zn", 0.4093, 0.6734, 0.8809], ["Zn", 0.8122, 0.5991, 0.525], ["O", 0.4793, 0.9694, 0.9042], ["Zn", 0.3198, 0.7358, 0.7204], ["O", 0.4699, 0.1993, 0.9457], ["Zn", 0.1147, 0.6082, 0.7679], ["Zn", 0.1615, 0.0648, 0.6414], ["O", 0.2078, 0.6314, 0.8175], ["O", 0.1312, 0.1396, 0.4301], ["O", 0.0974, 0.3369, 0.6828], ["Zn", 0.8582, 0.8654, 0.4907], ["Zn", 0.5842, 0.8372, 0.9149], ["O", 0.0632, 0.6891, 0.5925], ["Zn", 0.2866, 0.5743, 0.6264], ["O", 0.2672, 0.0131, 0.5072], ["O", 0.4794, 0.095, 0.7261], ["Zn", 0.4948, 0.25, 0.6428], ["O", 0.2654, 0.066, 0.8698], ["O", 0.018, 0.0719, 0.5334], ["O", 0.8715, 0.8613, 0.9934], ["O", 0.8464, 0.624, 0.8723], ["O", 0.9651, 0.5176, 0.5328], ["Zn", 0.6328, 0.0411, 0.7415], ["O", 0.632, 0.8786, 0.7591], ["O", 0.7172, 0.0906, 0.6026], ["O", 0.7627, 0.7572, 0.7129], ["O", 0.2261, 0.2839, 0.9216], ["Zn", 0.557, 0.1407, 0.8994], ["Hf", 0.6265, 0.6688, 0.7364], ["O", 0.7213, 0.2116, 0.4519], ["O", 0.5561, 0.6332, 0.5811], ["O", 0.9322, 0.9485, 0.755], ["O", 0.3716, 0.8805, 0.4272], ["O", 0.0515, 0.9932, 0.6792], ["Zn", 0.0249, 0.3526, 0.7337], ["Zn", 0.7968, 0.2663, 0.7766], ["Zn", 0.1465, 0.6495, 0.9266], ["Zn", 0.8577, 0.1824, 0.8678], ["O", 0.4719, 0.784, 0.9559], ["O", 0.3608, 0.5088, 0.8843], ["O", 0.897, 0.2891, 0.5053], ["O", 0.0349, 0.8053, 0.5057], ["Zn", 0.6979, 0.0269, 0.831], ["O", 0.0748, 0.1566, 0.8226], ["Hf", 0.9187, 0.067, 0.7049], ["Zn", 0.9655, 0.0816, 0.7898], ["Zn", 0.91, 0.6648, 0.713], ["O", 0.5027, 0.0855, 0.6409], ["O", 0.5294, 0.0175, 0.8184], ["Zn", 0.8546, 0.6935, 0.9276], ["Zn", 0.4125, 0.7734, 0.652], ["O", 0.703, 0.6675, 0.7946], ["O", 0.7449, 0.0265, 0.696], ["O", 0.9109, 0.3927, 0.7852], ["O", 0.8153, 0.7598, 0.4519], ["Zn", 0.6518, 0.085, 0.4868], ["Zn", 0.8774, 0.3841, 0.558], ["Zn", 0.1959, 0.5076, 0.856], ["Zn", 0.9636, 0.1219, 0.9443], ["O", 0.2058, 0.9649, 0.6], ["Zn", 0.0863, 0.2076, 0.5584], ["O", 0.1543, 0.4491, 0.7539], ["O", 0.4227, 0.5147, 0.4588], ["Zn", 0.0905, 0.0218, 0.8601], ["Zn", 0.5348, 0.2643, 0.7239], ["O", 0.6404, 0.2112, 0.7653], ["O", 0.2684, 0.0012, 0.9544], ["O", 0.3832, 0.3911, 0.984], ["O", 0.8904, 0.1943, 0.6643], ["Zn", 0.4585, 0.763, 0.5634], ["Hf", 0.8514, 0.0687, 0.5655], ["Zn", 0.7219, 0.1605, 0.6527], ["O", 0.2855, 0.8736, 0.6841], ["O", 0.8123, 0.7581, 0.5365], ["Zn", 0.7288, 0.3227, 0.497], ["O", 0.2128, 0.5651, 0.5104], ["O", 0.7807, 0.8773, 0.8288], ["O", 0.3521, 0.2225, 0.7894], ["O", 0.7525, 0.8178, 0.9094], ["O", 0.7984, 0.6625, 0.6183], ["Hf", 0.9465, 0.6042, 0.6347], ["O", 0.089, 0.8845, 0.8283], ["O", 0.3361, 0.7288, 0.6052], ["O", 0.5222, 0.0119, 0.4618]]}, "structure_after_r2scan": {"lattice_angstrom": [[11.361, 0.0, 0.0], [0.0, 11.361, 0.0], [0.0, 0.0, 34.773]], "sites_fractional": [["Ge", 0.0223, 0.0278, 0.4079], ["Ge", 0.2374, 0.2368, 0.4097], ["Ge", 0.972, 0.4753, 0.406], ["Ge", 0.2608, 0.7713, 0.403], ["Ge", 0.476, 0.9755, 0.4113], ["Ge", 0.7568, 0.2683, 0.4045], ["Ge", 0.5042, 0.5333, 0.4104], ["Ge", 0.7334, 0.7211, 0.408], ["Ge", 0.1255, 0.3756, 0.3688], ["Ge", 0.3759, 0.1237, 0.37], ["Ge", 0.1192, 0.8816, 0.3666], ["Ge", 0.3752, 0.633, 0.365], ["Ge", 0.6115, 0.3817, 0.3696], ["Ge", 0.8742, 0.1275, 0.3677], ["Ge", 0.6258, 0.8733, 0.3713], ["Ge", 0.8693, 0.6201, 0.366], ["Ge", 0.002, 0.2504, 0.3267], ["Ge", 0.2509, 0.0019, 0.3267], ["Ge", 0.9971, 0.7488, 0.327], ["Ge", 0.2501, 0.5005, 0.3271], ["Ge", 0.4979, 0.2494, 0.3277], ["Ge", 0.749, 0.9984, 0.3281], ["Ge", 0.504, 0.7548, 0.3261], ["Ge", 0.7444, 0.4956, 0.3262], ["Ge", 0.125, 0.125, 0.2859], ["Ge", 0.375, 0.375, 0.2859], ["Ge", 0.125, 0.625, 0.2859], ["Ge", 0.375, 0.875, 0.2859], ["Ge", 0.625, 0.125, 0.2859], ["Ge", 0.875, 0.375, 0.2859], ["Ge", 0.625, 0.625, 0.2859], ["Ge", 0.875, 0.875, 0.2859], ["Ge", 0.0, 0.0, 0.245], ["Ge", 0.25, 0.25, 0.245], ["Ge", 0.0, 0.5, 0.245], ["Ge", 0.25, 0.75, 0.245], ["Ge", 0.5, 0.0, 0.245], ["Ge", 0.75, 0.25, 0.245], ["Ge", 0.5, 0.5, 0.245], ["Ge", 0.75, 0.75, 0.245], ["Ge", 0.125, 0.375, 0.2042], ["Ge", 0.375, 0.125, 0.2042], ["Ge", 0.125, 0.875, 0.2042], ["Ge", 0.375, 0.625, 0.2042], ["Ge", 0.625, 0.375, 0.2042], ["Ge", 0.875, 0.125, 0.2042], ["Ge", 0.625, 0.875, 0.2042], ["Ge", 0.875, 0.625, 0.2042], ["Ge", 0.0, 0.25, 0.1634], ["Ge", 0.25, 0.0, 0.1634], ["Ge", 0.0, 0.75, 0.1634], ["Ge", 0.25, 0.5, 0.1634], ["Ge", 0.5, 0.25, 0.1634], ["Ge", 0.75, 0.0, 0.1634], ["Ge", 0.5, 0.75, 0.1634], ["Ge", 0.75, 0.5, 0.1634], ["Ge", 0.125, 0.125, 0.1225], ["Ge", 0.375, 0.375, 0.1225], ["Ge", 0.125, 0.625, 0.1225], ["Ge", 0.375, 0.875, 0.1225], ["Ge", 0.625, 0.125, 0.1225], ["Ge", 0.875, 0.375, 0.1225], ["Ge", 0.625, 0.625, 0.1225], ["Ge", 0.875, 0.875, 0.1225], ["Ge", 0.005, 0.9951, 0.0827], ["Ge", 0.2509, 0.2499, 0.0828], ["Ge", 0.9985, 0.5013, 0.0817], ["Ge", 0.2528, 0.7486, 0.0815], ["Ge", 0.4975, 0.0013, 0.0797], ["Ge", 0.745, 0.2537, 0.0805], ["Ge", 0.5097, 0.4913, 0.0799], ["Ge", 0.7484, 0.7519, 0.0808], ["Ge", 0.1321, 0.3808, 0.043], ["Ge", 0.367, 0.1273, 0.0391], ["Ge", 0.1248, 0.8663, 0.0393], ["Ge", 0.3882, 0.6281, 0.0433], ["Ge", 0.6276, 0.3673, 0.0308], ["Ge", 0.8805, 0.1287, 0.0461], ["Ge", 0.6259, 0.8801, 0.038], ["Ge", 0.8712, 0.6209, 0.0404], ["Ge", 0.016, 0.2429, 0.0063], ["Ge", 0.2158, 0.0214, 0.0016], ["Ge", 0.9785, 0.7593, 0.9998], ["Ge", 0.2761, 0.4916, 0.0059], ["Ge", 0.4677, 0.2557, 0.9918], ["Ge", 0.7838, 0.9893, 0.004], ["Ge", 0.5232, 0.7291, 0.9994], ["Ge", 0.7424, 0.5229, 0.9927], ["O", 0.4915, 0.2345, 0.8577], ["O", 0.4298, 0.3796, 0.5306], ["Hf", 0.9669, 0.2795, 0.6344], ["Zn", 0.4265, 0.3814, 0.8534], ["Zn", 0.4957, 0.1686, 0.8051], ["Zn", 0.4209, 0.4762, 0.6868], ["O", 0.3174, 0.6065, 0.6748], ["O", 0.9632, 0.2798, 0.9599], ["Zn", 0.3031, 0.0087, 0.5651], ["Zn", 0.1694, 0.7838, 0.6001], ["Zn", 0.0237, 0.8099, 0.7773], ["O", 0.3617, 0.3661, 0.6439], ["O", 0.6963, 0.081, 0.8835], ["Zn", 0.0973, 0.939, 0.5011], ["O", 0.3624, 0.7917, 0.8272], ["O", 0.141, 0.7411, 0.7425], ["O", 0.0683, 0.4998, 0.8983], ["Zn", 0.3504, 0.6296, 0.7993], ["Zn", 0.3004, 0.4118, 0.9295], ["Zn", 0.7923, 0.9637, 0.9107], ["Zn", 0.1108, 0.5414, 0.5541], ["Zn", 0.2205, 0.2803, 0.6599], ["O", 0.5715, 0.57, 0.68], ["O", 0.9271, 0.1747, 0.741], ["O", 0.9981, 0.7132, 0.9513], ["Hf", 0.7087, 0.7085, 0.8482], ["Zn", 0.0922, 0.8179, 0.6908], ["O", 0.3437, 0.1742, 0.5553], ["Zn", 0.1899, 0.771, 0.8436], ["O", 0.0321, 0.5047, 0.4515], ["O", 0.6113, 0.2802, 0.6744], ["O", 0.8605, 0.3745, 0.4211], ["O", 0.6328, 0.6316, 0.9818], ["O", 0.9457, 0.0419, 0.8959], ["Zn", 0.9214, 0.115, 0.4854], ["Zn", 0.0044, 0.3098, 0.8219], ["Zn", 0.6554, 0.8503, 0.6758], ["Zn", 0.3327, 0.8613, 0.9293], ["Zn", 0.32, 0.4165, 0.4869], ["O", 0.8529, 0.4956, 0.6783], ["O", 0.1464, 0.2861, 0.5222], ["Zn", 0.5521, 0.9712, 0.5994], ["Zn", 0.4781, 0.8448, 0.7907], ["Zn", 0.5533, 0.4847, 0.5457], ["O", 0.9347, 0.4283, 0.606], ["O", 0.1744, 0.3474, 0.8266], ["Zn", 0.029, 0.383, 0.4921], ["O", 0.8046, 0.1206, 0.8144], ["O", 0.8899, 0.2133, 0.5801], ["Zn", 0.808, 0.5213, 0.7782], ["Zn", 0.4955, 0.2177, 0.539], ["O", 0.7823, 0.9996, 0.5045], ["Zn", 0.3322, 0.6484, 0.4798], ["Hf", 0.2912, 0.3656, 0.7738], ["O", 0.1074, 0.1959, 0.6132], ["Zn", 0.2801, 0.3339, 0.5633], ["Hf", 0.3787, 0.0007, 0.6819], ["O", 0.9947, 0.6948, 0.6715], ["O", 0.8681, 0.9114, 0.5829], ["O", 0.1992, 0.4515, 0.5902], ["Zn", 0.2912, 0.1248, 0.9194], ["O", 0.2475, 0.7413, 0.8989], ["Zn", 0.0609, 0.3268, 0.9133], ["Zn", 0.6968, 0.4315, 0.6882], ["O", 0.9284, 0.6456, 0.7658], ["Zn", 0.7414, 0.7917, 0.5849], ["Zn", 0.7719, 0.829, 0.7689], ["O", 0.3961, 0.4655, 0.8054], ["O", 0.8136, 0.5204, 0.9476], ["O", 0.2075, 0.7078, 0.4449], ["Zn", 0.0818, 0.6465, 0.4789], ["O", 0.2502, 0.1169, 0.6729], ["O", 0.7136, 0.4422, 0.5294], ["Zn", 0.2472, 0.1645, 0.4985], ["O", 0.4267, 0.7487, 0.507], ["O", 0.6231, 0.6231, 0.4262], ["Zn", 0.3853, 0.9578, 0.853], ["Zn", 0.2226, 0.1773, 0.8316], ["O", 0.9265, 0.3132, 0.8754], ["O", 0.4849, 0.848, 0.6835], ["O", 0.7849, 0.0613, 0.9592], ["O", 0.6187, 0.8197, 0.6212], ["O", 0.6485, 0.181, 0.5267], ["Zn", 0.8909, 0.4704, 0.8935], ["O", 0.2274, 0.5425, 0.9615], ["O", 0.4505, 0.9229, 0.5588], ["O", 0.2941, 0.2717, 0.456], ["O", 0.091, 0.1116, 0.9877], ["O", 0.3976, 0.3642, 0.7274], ["O", 0.5513, 0.6997, 0.8729], ["O", 0.4293, 0.6786, 0.7524], ["O", 0.6784, 0.487, 0.7418], ["Zn", 0.9583, 0.7891, 0.557], ["Zn", 0.4086, 0.9107, 0.4975], ["O", 0.9768, 0.9855, 0.4543], ["Zn", 0.6094, 0.6348, 0.6285], ["Zn", 0.3921, 0.6602, 0.8803], ["Zn", 0.8084, 0.5825, 0.5251], ["O", 0.4634, 0.9573, 0.903], ["Zn", 0.2956, 0.7198, 0.7188], ["O", 0.4611, 0.1931, 0.9456], ["Zn", 0.0938, 0.5859, 0.7667], ["Zn", 0.1329, 0.0381, 0.6399], ["O", 0.1843, 0.6162, 0.8165], ["O", 0.1261, 0.1354, 0.4249], ["O", 0.0661, 0.3242, 0.6793], ["Zn", 0.8452, 0.8451, 0.4893], ["Zn", 0.5702, 0.8258, 0.9137], ["O", 0.0432, 0.6738, 0.5897], ["Zn", 0.2893, 0.5427, 0.6232], ["O", 0.2553, 0.9974, 0.5049], ["O", 0.4557, 0.0799, 0.7242], ["Zn", 0.4655, 0.2397, 0.6432], ["O", 0.2466, 0.0496, 0.8688], ["O", 0.9982, 0.0504, 0.5326], ["O", 0.8724, 0.8684, 0.9889], ["O", 0.8296, 0.6092, 0.8722], ["O", 0.96, 0.5012, 0.5291], ["Zn", 0.6059, 0.0193, 0.7411], ["O", 0.6047, 0.8536, 0.7568], ["O", 0.6892, 0.0727, 0.601], ["O", 0.7396, 0.7368, 0.7121], ["O", 0.2162, 0.2725, 0.9179], ["Zn", 0.5426, 0.1287, 0.8998], ["Hf", 0.6045, 0.6476, 0.7365], ["O", 0.6956, 0.2148, 0.4479], ["O", 0.5321, 0.6056, 0.5807], ["O", 0.909, 0.9279, 0.7537], ["O", 0.3643, 0.8726, 0.4237], ["O", 0.0204, 0.97, 0.6765], ["Zn", 0.0094, 0.3297, 0.7326], ["Zn", 0.7793, 0.2439, 0.7752], ["Zn", 0.1316, 0.6361, 0.9265], ["Zn", 0.8411, 0.1678, 0.8672], ["O", 0.4613, 0.7743, 0.9555], ["O", 0.3446, 0.4963, 0.8837], ["O", 0.896, 0.2731, 0.4992], ["O", 0.0249, 0.7869, 0.5054], ["Zn", 0.6798, 0.0104, 0.8313], ["O", 0.0546, 0.1387, 0.821], ["Hf", 0.8916, 0.0452, 0.7036], ["Zn", 0.9462, 0.0604, 0.7885], ["Zn", 0.8858, 0.6402, 0.711], ["O", 0.4747, 0.0741, 0.639], ["O", 0.5117, 0.9996, 0.817], ["Zn", 0.8402, 0.6828, 0.9267], ["Zn", 0.3875, 0.7554, 0.6508], ["O", 0.6822, 0.6459, 0.7945], ["O", 0.7179, 0.0045, 0.6953], ["O", 0.8913, 0.3721, 0.7835], ["O", 0.8261, 0.7536, 0.4454], ["Zn", 0.6476, 0.076, 0.481], ["Zn", 0.8711, 0.3682, 0.5544], ["Zn", 0.1789, 0.4924, 0.8553], ["Zn", 0.9485, 0.1146, 0.9445], ["O", 0.1814, 0.9465, 0.5965], ["Zn", 0.0668, 0.1802, 0.5588], ["O", 0.1384, 0.4284, 0.7518], ["O", 0.4193, 0.5135, 0.452], ["Zn", 0.0704, 0.0054, 0.8592], ["Zn", 0.5194, 0.2473, 0.7239], ["O", 0.6231, 0.1869, 0.7644], ["O", 0.2605, 0.9911, 0.9543], ["O", 0.3751, 0.3845, 0.9828], ["O", 0.8598, 0.1725, 0.6629], ["Zn", 0.4417, 0.7412, 0.5618], ["Hf", 0.8137, 0.0613, 0.5605], ["Zn", 0.6908, 0.1363, 0.6524], ["O", 0.2584, 0.8576, 0.6818], ["O", 0.7945, 0.7414, 0.5337], ["Zn", 0.7269, 0.308, 0.4947], ["O", 0.2119, 0.546, 0.506], ["O", 0.759, 0.8594, 0.8258], ["O", 0.3333, 0.2049, 0.7898], ["O", 0.7383, 0.8068, 0.9081], ["O", 0.7777, 0.6421, 0.6128], ["Hf", 0.9249, 0.5867, 0.6318], ["O", 0.0669, 0.8679, 0.827], ["O", 0.3197, 0.7087, 0.6027], ["O", 0.5093, 0.0064, 0.4605]]}, "definitions": "The barrier for holes is the channel's valence edge less the insulator's, and that for electrons is the insulator's conduction edge less the channel's. By our own rule, the glass's valence edge passes over one filled level for every 20 anions, which in oxides usually puts it 0.2 to 0.7 eV under the highest, and with nitrogen can put it further. Its conduction edge passes over up to as many empty levels that are spread over fewer than ten atoms.", "run_times": ["r²SCAN and HSE06 on the channel's crystal in our DFT code (8 atoms): 44 s on 16 vCPUs (Intel Xeon).", "melt, quench and vibrations of the glass with PET-MAD, 6 runs (134 atoms): 1,139 to 3,505 s each on 4 vCPUs (AMD EPYC, Intel Xeon).", "r²SCAN relaxation of the glass in our DFT code, 6 runs (134 atoms): 157 to 312 s each on 16 vCPUs (AMD EPYC, Intel Xeon).", "levels of the glass in our DFT code, once with HSE06 and twice with dielectric-dependent PBE0, 6 runs (134 atoms): 590 to 1,061 s each on 16 vCPUs (AMD EPYC, Intel Xeon).", "melt and quench of the insulator on the channel with PET-MAD, 10 runs (268 atoms): 628 to 1,783 s each on 16 vCPUs (AMD EPYC, Intel Xeon).", "r²SCAN relaxation of the stack in our DFT code, 10 runs (268 atoms): 298 to 1,654 s each on 16 vCPUs (AMD EPYC, Intel Xeon)."]}